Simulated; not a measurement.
{"series": "ZrO2 with 2n Bi on cation sites and n anion vacancies, in a cell of 32 formula units, stress-free", "what_changes": "the number n", "about": "These values are gathered from the members' own records, and the series may have further members that aren't given here. A pair of members is compared in the methods that have both. The methods disagree on it if two put it in opposite orders, each by more than any stated margin, and it's otherwise too close to tell if one is within that margin. Signs are counted likewise. A percentage is null where the mean size is within the margin. Agreement between methods doesn't show that they're right.", "quantities": [{"quantity": "the monoclinic (P2₁/c) phase's energy over the polar phase's, in meV per formula unit", "methods_and_checks": ["DFT, from structures that the learned potential PET-MAD proposed. Each semilocal functional has its own relaxations, and any other method is a single point on those of r²SCAN+rVV10. The nearest checks against measurements follow, for r²SCAN+rVV10. The tetragonal phase's energy over the monoclinic's at 0 K, against the heats of that change in hot HfO2 and ZrO2: 28% too high on 2 values (mark 30%); the change is 98% off. This missed our marks. Whether the dopants with which one lab found a high remanent polarisation (Y, La, Sr, Ba, Nd, Sm and Er) favour polar over monoclinic HfO2, at 6.25%, more than those with a low one (Al, Ga, In, Mg, Co and Ni): 42 of 42 pairs go the right way. This met our marks. The order within either group wasn't tested. Which way HfO2's phases move with more Y, Sr, Ba, Mg or Ce, against experiment: 5 of 6 go the right way. This met our marks. The wrong one is Mg's."], "members": [{"member": "n = 0 (Zr32O64)", "r²SCAN+rVV10": -34.2, "r²SCAN": -50.4, "PBEsol": -52.7, "LDA": -39.5, "HSE06": -62.7, "RPA@r²SCAN": -39.3}, {"member": "n = 1 (Zr30Bi2O63)", "r²SCAN+rVV10": -16.7, "r²SCAN": -30.9, "PBEsol": -33.8, "LDA": -21.8, "HSE06": -41.1}, {"member": "n = 2 (Zr28Bi4O62)", "note": "Its own record lists a doubt. The cell that is listed as the monoclinic phase is strongly distorted, and lies 26% of the way to the tetragonal phase.", "r²SCAN": -20.5, "PBEsol": -21.0, "LDA": -6.7, "HSE06": -36.9}, {"member": "n = 3 (Zr26Bi6O61)", "note": "Its own record lists a doubt. Of two searches for the stress-free polar phase, before any neutral vacancy was added, the less distorted cell was kept, which lay 17% of the way to another phase or variant. The other, at 26%, was 4 meV per formula unit lower in r²SCAN+rVV10.", "r²SCAN": 3.7, "PBEsol": -3.1, "LDA": 4.8, "HSE06": -5.8}]}, {"quantity": "the tetragonal (P4₂/nmc) phase's energy over the polar phase's, in meV per formula unit", "methods_and_checks": ["DFT, from structures that the learned potential PET-MAD proposed. Each semilocal functional has its own relaxations, and any other method is a single point on those of r²SCAN+rVV10. The nearest checks against measurements follow, for r²SCAN+rVV10. The tetragonal phase's energy over the monoclinic's at 0 K, against the heats of that change in hot HfO2 and ZrO2: 28% too high on 2 values (mark 30%); the change is 98% off. This missed our marks. Whether the dopants with which one lab found a high remanent polarisation (Y, La, Sr, Ba, Nd, Sm and Er) favour polar over monoclinic HfO2, at 6.25%, more than those with a low one (Al, Ga, In, Mg, Co and Ni): 42 of 42 pairs go the right way. This met our marks. The order within either group wasn't tested. Which way HfO2's phases move with more Y, Sr, Ba, Mg or Ce, against experiment: 5 of 6 go the right way. This met our marks. The wrong one is Mg's."], "members": [{"member": "n = 0 (Zr32O64)", "r²SCAN+rVV10": 26.8, "r²SCAN": 30.4, "PBEsol": 26.0, "LDA": 10.1, "HSE06": 31.7, "RPA@r²SCAN": 24.3}, {"member": "n = 1 (Zr30Bi2O63)", "r²SCAN+rVV10": 9.8, "r²SCAN": 13.7, "PBEsol": 9.9, "LDA": -5.3, "HSE06": 15.1}, {"member": "n = 2 (Zr28Bi4O62)", "r²SCAN": -17.1, "PBEsol": -24.2, "LDA": -41.6}, {"member": "n = 3 (Zr26Bi6O61)", "note": "Its own record lists a doubt. Of two searches for the stress-free polar phase, before any neutral vacancy was added, the less distorted cell was kept, which lay 17% of the way to another phase or variant. The other, at 26%, was 4 meV per formula unit lower in r²SCAN+rVV10. Of the Hf and Zr that could have eight bonds in the tetragonal cell, fewer keep them in r²SCAN (43%) than in r²SCAN+rVV10 (86%). So that cell has distorted there, and part of the difference between the functionals is one of structure.", "PBEsol": -30.8, "LDA": -43.3, "HSE06": -12.6}]}, {"quantity": "the polar phase's gap, in eV", "methods_and_checks": ["DFT, from structures that the learned potential PET-MAD proposed. Each semilocal functional has its own relaxations, and any other method is a single point on those of r²SCAN+rVV10. The gap counts a defect's level. The nearest checks against measurements follow. The HSE06 gap, against a film of Hf0.5Zr0.5O2: 6% too high on 1 value (mark 10%). This met our marks."], "members": [{"member": "n = 0 (Zr32O64)", "r²SCAN+rVV10": 4.4, "r²SCAN": 4.4, "PBEsol": 3.87, "LDA": 3.9, "HSE06": 5.52, "G₀W₀@r²SCAN": 5.76}, {"member": "n = 1 (Zr30Bi2O63)", "r²SCAN+rVV10": 2.87, "r²SCAN": 2.96, "PBEsol": 2.53, "LDA": 2.46, "HSE06": 3.63}, {"member": "n = 2 (Zr28Bi4O62)", "r²SCAN+rVV10": 2.85, "r²SCAN": 2.95, "PBEsol": 2.47, "LDA": 2.38, "HSE06": 3.59}, {"member": "n = 3 (Zr26Bi6O61)", "note": "Its own record lists a doubt. Of two searches for the stress-free polar phase, before any neutral vacancy was added, the less distorted cell was kept, which lay 17% of the way to another phase or variant. The other, at 26%, was 4 meV per formula unit lower in r²SCAN+rVV10.", "r²SCAN+rVV10": 2.86, "r²SCAN": 2.93, "PBEsol": 2.47, "LDA": 2.41, "HSE06": 3.58}], "agreement": {"margin": 0.03, "all methods": {"on_each_member's_sign": {"agree": 4, "disagree": 0}, "on_each_pair's_order": {"agree": 3, "disagree": 0, "too_close_to_tell": 3}}, "r²SCAN against r²SCAN+rVV10": {"on_each_member's_sign": {"agree": 4, "disagree": 0}, "on_each_pair's_order": {"agree": 3, "disagree": 0, "too_close_to_tell": 3}, "mean_difference": 0.065, "mean_absolute_difference_as_percent_of_the_mean_size": 2.0, "mean_absolute_difference_in_changes_between_members_as_percent_of_their_mean_size": 6.9}, "PBEsol against r²SCAN+rVV10": {"on_each_member's_sign": {"agree": 4, "disagree": 0}, "on_each_pair's_order": {"agree": 3, "disagree": 0, "too_close_to_tell": 3}, "mean_difference": -0.41, "mean_absolute_difference_as_percent_of_the_mean_size": 12.6, "mean_absolute_difference_in_changes_between_members_as_percent_of_their_mean_size": 12.4}, "LDA against r²SCAN+rVV10": {"on_each_member's_sign": {"agree": 4, "disagree": 0}, "on_each_pair's_order": {"agree": 3, "disagree": 0, "too_close_to_tell": 3}, "mean_difference": -0.458, "mean_absolute_difference_as_percent_of_the_mean_size": 14.1, "mean_absolute_difference_in_changes_between_members_as_percent_of_their_mean_size": 6.2}, "HSE06 against r²SCAN+rVV10": {"on_each_member's_sign": {"agree": 4, "disagree": 0}, "on_each_pair's_order": {"agree": 3, "disagree": 0, "too_close_to_tell": 3}, "mean_difference": 0.835, "mean_absolute_difference_as_percent_of_the_mean_size": 25.7, "mean_absolute_difference_in_changes_between_members_as_percent_of_their_mean_size": 26.2}}}, {"quantity": "the barrier to uniform reversal by the tetragonal structure, in meV per formula unit", "methods_and_checks": ["DFT, from structures that the learned potential PET-MAD proposed. Each semilocal functional has its own relaxations, and any other method is a single point on those of r²SCAN+rVV10. A barrier is its top over the starting state, so it leaves out the larger climb from any lower structure on the way. Barriers have no measured values. The nearest checks against measurements follow, for r²SCAN+rVV10. The steepest slope of a uniform reversal's energy against its polarisation, on the route where it's least, against the coercive fields along c of (111) HfO2 films with Ce, Y or Zr: 7.7 times as large on 5 values (mark 50%). This missed our marks. Films switch by nuclei and moving walls."], "members": [{"member": "n = 0 (Zr32O64)", "r²SCAN+rVV10": 42.2, "r²SCAN": 40.8, "PBEsol": 41.5, "LDA": 39.0, "HSE06": 41.1, "RPA@r²SCAN": 45.6}, {"member": "n = 1 (Zr30Bi2O63)", "r²SCAN+rVV10": 51.6, "r²SCAN": 50.9, "PBEsol": 48.5, "LDA": 44.0, "HSE06": 50.3}, {"member": "n = 2 (Zr28Bi4O62)", "note": "No value, as the reversed state relaxed to a structure nearer to the tetragonal phase."}, {"member": "n = 3 (Zr26Bi6O61)", "note": "No value, as the reversed state relaxed to a structure nearer to the tetragonal phase."}], "agreement": {"margin": 2.0, "all methods": {"on_each_member's_sign": {"agree": 2, "disagree": 0}, "on_each_pair's_order": {"agree": 1, "disagree": 0}}, "r²SCAN against r²SCAN+rVV10": {"on_each_member's_sign": {"agree": 2, "disagree": 0}, "on_each_pair's_order": {"agree": 1, "disagree": 0}, "mean_difference": -1.05, "mean_absolute_difference_as_percent_of_the_mean_size": 2.2, "mean_absolute_difference_in_changes_between_members_as_percent_of_their_mean_size": 7.4}, "PBEsol against r²SCAN+rVV10": {"on_each_member's_sign": {"agree": 2, "disagree": 0}, "on_each_pair's_order": {"agree": 1, "disagree": 0}, "mean_difference": -1.9, "mean_absolute_difference_as_percent_of_the_mean_size": 4.1, "mean_absolute_difference_in_changes_between_members_as_percent_of_their_mean_size": 25.5}, "LDA against r²SCAN+rVV10": {"on_each_member's_sign": {"agree": 2, "disagree": 0}, "on_each_pair's_order": {"agree": 1, "disagree": 0}, "mean_difference": -5.4, "mean_absolute_difference_as_percent_of_the_mean_size": 11.5, "mean_absolute_difference_in_changes_between_members_as_percent_of_their_mean_size": 46.8}, "HSE06 against r²SCAN+rVV10": {"on_each_member's_sign": {"agree": 2, "disagree": 0}, "on_each_pair's_order": {"agree": 1, "disagree": 0}, "mean_difference": -1.2, "mean_absolute_difference_as_percent_of_the_mean_size": 2.6, "mean_absolute_difference_in_changes_between_members_as_percent_of_their_mean_size": 2.1}}}, {"quantity": "the barrier to uniform reversal across the cation planes, in meV per formula unit", "methods_and_checks": ["DFT, from structures that the learned potential PET-MAD proposed. Each semilocal functional has its own relaxations, and any other method is a single point on those of r²SCAN+rVV10. A barrier is its top over the starting state, so it leaves out the larger climb from any lower structure on the way. Barriers have no measured values. The nearest checks against measurements follow, for r²SCAN+rVV10. The steepest slope of a uniform reversal's energy against its polarisation, on the route where it's least, against the coercive fields along c of (111) HfO2 films with Ce, Y or Zr: 7.7 times as large on 5 values (mark 50%). This missed our marks. Films switch by nuclei and moving walls."], "members": [{"member": "n = 0 (Zr32O64)", "r²SCAN+rVV10": 129.1, "r²SCAN": 142.4, "PBEsol": 134.8, "LDA": 130.7, "HSE06": 163.8, "RPA@r²SCAN": 144.0}, {"member": "n = 1 (Zr30Bi2O63)", "r²SCAN+rVV10": 126.7, "r²SCAN": 138.9, "PBEsol": 129.7, "LDA": 126.3, "HSE06": 158.4}, {"member": "n = 2 (Zr28Bi4O62)", "r²SCAN+rVV10": 145.9, "r²SCAN": 160.9, "PBEsol": 145.0, "LDA": 138.0, "HSE06": 182.4}, {"member": "n = 3 (Zr26Bi6O61)", "note": "Its own record lists a doubt. Of two searches for the stress-free polar phase, before any neutral vacancy was added, the less distorted cell was kept, which lay 17% of the way to another phase or variant. The other, at 26%, was 4 meV per formula unit lower in r²SCAN+rVV10.", "r²SCAN+rVV10": 148.0, "r²SCAN": 159.3, "PBEsol": 146.5, "LDA": 142.7, "HSE06": 179.4}], "agreement": {"margin": 2.0, "all methods": {"on_each_member's_sign": {"agree": 4, "disagree": 0}, "on_each_pair's_order": {"agree": 5, "disagree": 1}}, "r²SCAN against r²SCAN+rVV10": {"on_each_member's_sign": {"agree": 4, "disagree": 0}, "on_each_pair's_order": {"agree": 5, "disagree": 0, "too_close_to_tell": 1}, "mean_difference": 13.0, "mean_absolute_difference_as_percent_of_the_mean_size": 9.4, "mean_absolute_difference_in_changes_between_members_as_percent_of_their_mean_size": 15.1}, "PBEsol against r²SCAN+rVV10": {"on_each_member's_sign": {"agree": 4, "disagree": 0}, "on_each_pair's_order": {"agree": 5, "disagree": 0, "too_close_to_tell": 1}, "mean_difference": 1.57, "mean_absolute_difference_as_percent_of_the_mean_size": 2.0, "mean_absolute_difference_in_changes_between_members_as_percent_of_their_mean_size": 31.6}, "LDA against r²SCAN+rVV10": {"on_each_member's_sign": {"agree": 4, "disagree": 0}, "on_each_pair's_order": {"agree": 6, "disagree": 0}, "mean_difference": -3.0, "mean_absolute_difference_as_percent_of_the_mean_size": 2.8, "mean_absolute_difference_in_changes_between_members_as_percent_of_their_mean_size": 41.4}, "HSE06 against r²SCAN+rVV10": {"on_each_member's_sign": {"agree": 4, "disagree": 0}, "on_each_pair's_order": {"agree": 5, "disagree": 1}, "mean_difference": 33.6, "mean_absolute_difference_as_percent_of_the_mean_size": 24.4, "mean_absolute_difference_in_changes_between_members_as_percent_of_their_mean_size": 22.7}}}, {"quantity": "the barrier on the lowest free path found, in meV per formula unit", "methods_and_checks": ["DFT, from structures that the learned potential PET-MAD proposed. Each semilocal functional has its own relaxations, and any other method is a single point on those of r²SCAN+rVV10. A barrier is its top over the starting state, so it leaves out the larger climb from any lower structure on the way. On a free path the rows of atoms needn't reverse in step, so its barrier depends on the cell's size. The main method is r²SCAN+rVV10. The other methods have only the saddle that is highest in the main one. Barriers have no measured values. The nearest checks against measurements follow, for r²SCAN+rVV10. The steepest slope of a uniform reversal's energy against its polarisation, on the route where it's least, against the coercive fields along c of (111) HfO2 films with Ce, Y or Zr: 7.7 times as large on 5 values (mark 50%). This missed our marks. Films switch by nuclei and moving walls."], "members": [{"member": "n = 0 (Zr32O64)", "note": "Its rows are in step at its top.", "r²SCAN+rVV10": 42.2, "r²SCAN": 40.8, "PBEsol": 41.6, "LDA": 38.3, "HSE06": 40.9}, {"member": "n = 1 (Zr30Bi2O63)", "r²SCAN+rVV10": 35.2, "r²SCAN": 34.0, "PBEsol": 32.7, "LDA": 29.8, "HSE06": 32.4}, {"member": "n = 2 (Zr28Bi4O62)", "note": "Not every route had a reversed state to search towards.", "r²SCAN+rVV10": 62.5, "r²SCAN": 68.2, "PBEsol": 59.4, "LDA": 56.6, "HSE06": 77.0}, {"member": "n = 3 (Zr26Bi6O61)", "note": "Not every route had a reversed state to search towards. Its own record lists a doubt. Of two searches for the stress-free polar phase, before any neutral vacancy was added, the less distorted cell was kept, which lay 17% of the way to another phase or variant. The other, at 26%, was 4 meV per formula unit lower in r²SCAN+rVV10.", "r²SCAN+rVV10": 65.3, "r²SCAN": 68.7, "PBEsol": 57.3, "LDA": 55.6, "HSE06": 74.0}], "agreement": {"margin": 2.0, "all methods": {"on_each_member's_sign": {"agree": 4, "disagree": 0}, "on_each_pair's_order": {"agree": 5, "disagree": 1}}, "r²SCAN against r²SCAN+rVV10": {"on_each_member's_sign": {"agree": 4, "disagree": 0}, "on_each_pair's_order": {"agree": 5, "disagree": 0, "too_close_to_tell": 1}, "mean_difference": 1.62, "mean_absolute_difference_as_percent_of_the_mean_size": 5.7, "mean_absolute_difference_in_changes_between_members_as_percent_of_their_mean_size": 23.4}, "PBEsol against r²SCAN+rVV10": {"on_each_member's_sign": {"agree": 4, "disagree": 0}, "on_each_pair's_order": {"agree": 5, "disagree": 1}, "mean_difference": -3.55, "mean_absolute_difference_as_percent_of_the_mean_size": 6.9, "mean_absolute_difference_in_changes_between_members_as_percent_of_their_mean_size": 20.6}, "LDA against r²SCAN+rVV10": {"on_each_member's_sign": {"agree": 4, "disagree": 0}, "on_each_pair's_order": {"agree": 5, "disagree": 0, "too_close_to_tell": 1}, "mean_difference": -6.23, "mean_absolute_difference_as_percent_of_the_mean_size": 12.1}, "HSE06 against r²SCAN+rVV10": {"on_each_member's_sign": {"agree": 4, "disagree": 0}, "on_each_pair's_order": {"agree": 5, "disagree": 1}, "mean_difference": 4.77, "mean_absolute_difference_as_percent_of_the_mean_size": 13.3, "mean_absolute_difference_in_changes_between_members_as_percent_of_their_mean_size": 56.0}}}, {"quantity": "the polarisation that reverses by the tetragonal structure, in μC/cm²", "methods_and_checks": ["DFT, from structures that the learned potential PET-MAD proposed. Each semilocal functional has its own relaxations, and any other method is a single point on those of r²SCAN+rVV10. The nearest checks against measurements follow, for r²SCAN+rVV10. The polarisation by the tetragonal route, against spontaneous ones inferred from Y-doped HfO2 films: 12% off on 3 values (mark 20%). This met our marks. That polarisation, against √3 times the remanent one of (111) HfO2 films with Ce, Y or Zr: 2.1 times as large on 5 values (mark 20%); the changes are 46% off; 2 of 2 go the right way. This missed our marks. A remanent value counts only the part of a film that is polar and switches."], "members": [{"member": "n = 0 (Zr32O64)", "r²SCAN+rVV10": 53.7, "r²SCAN": 51.7, "PBEsol": 54.5, "LDA": 56.4}, {"member": "n = 1 (Zr30Bi2O63)", "r²SCAN+rVV10": 46.7, "r²SCAN": 44.8, "PBEsol": 47.6, "LDA": 48.4}, {"member": "n = 2 (Zr28Bi4O62)", "note": "No value, as the reversed state relaxed to a structure nearer to the tetragonal phase."}, {"member": "n = 3 (Zr26Bi6O61)", "note": "No value, as the reversed state relaxed to a structure nearer to the tetragonal phase."}], "agreement": {"margin": 0.3, "all methods": {"on_each_member's_sign": {"agree": 2, "disagree": 0}, "on_each_pair's_order": {"agree": 1, "disagree": 0}}, "r²SCAN against r²SCAN+rVV10": {"on_each_member's_sign": {"agree": 2, "disagree": 0}, "on_each_pair's_order": {"agree": 1, "disagree": 0}, "mean_difference": -1.95, "mean_absolute_difference_as_percent_of_the_mean_size": 3.9, "mean_absolute_difference_in_changes_between_members_as_percent_of_their_mean_size": 1.4}, "PBEsol against r²SCAN+rVV10": {"on_each_member's_sign": {"agree": 2, "disagree": 0}, "on_each_pair's_order": {"agree": 1, "disagree": 0}, "mean_difference": 0.85, "mean_absolute_difference_as_percent_of_the_mean_size": 1.7, "mean_absolute_difference_in_changes_between_members_as_percent_of_their_mean_size": 1.4}, "LDA against r²SCAN+rVV10": {"on_each_member's_sign": {"agree": 2, "disagree": 0}, "on_each_pair's_order": {"agree": 1, "disagree": 0}, "mean_difference": 2.2, "mean_absolute_difference_as_percent_of_the_mean_size": 4.4, "mean_absolute_difference_in_changes_between_members_as_percent_of_their_mean_size": 14.3}}}, {"quantity": "the polarisation that reverses across the cation planes, in μC/cm²", "methods_and_checks": ["DFT, from structures that the learned potential PET-MAD proposed. Each semilocal functional has its own relaxations, and any other method is a single point on those of r²SCAN+rVV10. The nearest checks against measurements follow, for r²SCAN+rVV10. The polarisation by the tetragonal route, against spontaneous ones inferred from Y-doped HfO2 films: 12% off on 3 values (mark 20%). This met our marks. That polarisation, against √3 times the remanent one of (111) HfO2 films with Ce, Y or Zr: 2.1 times as large on 5 values (mark 20%); the changes are 46% off; 2 of 2 go the right way. This missed our marks. A remanent value counts only the part of a film that is polar and switches."], "members": [{"member": "n = 0 (Zr32O64)", "r²SCAN+rVV10": 66.5, "r²SCAN": 67.8, "PBEsol": 66.2, "LDA": 66.1}, {"member": "n = 1 (Zr30Bi2O63)", "r²SCAN+rVV10": 66.3, "r²SCAN": 67.7, "PBEsol": 66.1, "LDA": 65.9}, {"member": "n = 2 (Zr28Bi4O62)", "r²SCAN+rVV10": 70.5, "r²SCAN": 72.0, "PBEsol": 70.2, "LDA": 70.0}, {"member": "n = 3 (Zr26Bi6O61)", "note": "Its own record lists a doubt. Of two searches for the stress-free polar phase, before any neutral vacancy was added, the less distorted cell was kept, which lay 17% of the way to another phase or variant. The other, at 26%, was 4 meV per formula unit lower in r²SCAN+rVV10.", "r²SCAN+rVV10": 66.8, "r²SCAN": 68.4, "PBEsol": 67.4, "LDA": 67.2}], "agreement": {"margin": 0.3, "all methods": {"on_each_member's_sign": {"agree": 4, "disagree": 0}, "on_each_pair's_order": {"agree": 4, "disagree": 0, "too_close_to_tell": 2}}, "r²SCAN against r²SCAN+rVV10": {"on_each_member's_sign": {"agree": 4, "disagree": 0}, "on_each_pair's_order": {"agree": 4, "disagree": 0, "too_close_to_tell": 2}, "mean_difference": 1.45, "mean_absolute_difference_as_percent_of_the_mean_size": 2.1, "mean_absolute_difference_in_changes_between_members_as_percent_of_their_mean_size": 7.8}, "PBEsol against r²SCAN+rVV10": {"on_each_member's_sign": {"agree": 4, "disagree": 0}, "on_each_pair's_order": {"agree": 4, "disagree": 0, "too_close_to_tell": 2}, "mean_difference": -0.05, "mean_absolute_difference_as_percent_of_the_mean_size": 0.5, "mean_absolute_difference_in_changes_between_members_as_percent_of_their_mean_size": 21.7}, "LDA against r²SCAN+rVV10": {"on_each_member's_sign": {"agree": 4, "disagree": 0}, "on_each_pair's_order": {"agree": 4, "disagree": 0, "too_close_to_tell": 2}, "mean_difference": -0.225, "mean_absolute_difference_as_percent_of_the_mean_size": 0.6, "mean_absolute_difference_in_changes_between_members_as_percent_of_their_mean_size": 20.9}}}]}